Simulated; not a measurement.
{"formula": "YbFe4Sb12", "space_group": "Im-3", "property": "core-level shift in X-ray photoemission", "of": {"line": "Fe 2p", "reference": "LaFePO, in space group 129"}, "method": {"name": "r²SCAN without spin–orbit coupling, with a core electron lifted to the Fermi level on one atom in a supercell of 34 atoms, and the valence electrons relaxed (ΔSCF). Our own script subtracts the reference crystal's result", "program": "VASP 6.6.1", "known_error": "Our only tests on magnets were ten lines of Fe, Co, Ni, NiO, Co₃Sn₂S₂, CuBi₂O₄ and VN (to which r²SCAN gives moments), of which divalent Cu's lay 1.5 eV below the measured one, and the others from 0.7 below to 0.4 above, while in ionic oxides without moments most lines were about 1 eV too high."}, "notes": ["A positive shift is a higher binding energy than the reference's. The initial-state part is from the level's depth in the ground state, and the screening part is positive where the hole is screened less well than in the reference. Satellites, vibrations and surfaces are left out.", "The level's depth is from the crystal's own cell, and the screening part from two runs of the supercell with the same settings, with the hole and without. There the hole's atom is a species of its own, and the others may have softer PAW files.", "The reference was calculated at its structure as relaxed in r²SCAN.", "The remaining notes are on the crystal's structure and ground state.", "r²SCAN binds trivalent Yb too weakly, by about 0.6 eV for each Yb atom beyond its usual error, and divalent YbCl₂ by 0.4, in our tests against measurement. It also puts Yb's filled 4f levels too high, which narrows the gap of a compound of divalent Yb or closes it. r²SCAN puts the magnetic metals Cr, Fe and Co too low in energy beside many of their compounds, so one that has been made can seem unstable, most of all where that element is among its competing phases.", "r²SCAN can give a metal moments that are too large, or that the real one lacks, and can choose the wrong order."], "caution": "Some of these results are doubtful; see the notes after them.", "structure": {"cell": {"a": 9.186}, "sites": [["Yb", "2a", 0, 0, 0], ["Fe", "8c", 0.25, 0.25, 0.25], ["Sb", "24g", 0, 0.1596, 0.3354]], "relaxed_in": "r²SCAN", "starting_structure": "a calculated one from the Open Quantum Materials Database"}, "values": {"binding_energy_from_the_fermi_level_eV": 706.53, "binding_energy_shift_eV": -0.27, "initial_state_part_eV": -0.08, "screening_part_eV": -0.18, "counted_from": "the Fermi level", "reference_counted_from": "the Fermi level"}, "ground_state": {"method": "r²SCAN", "program": "our DFT code", "energy_above_hull_meV_per_atom": 53, "magnetic_order": "antiferromagnetic"}, "notes_on_the_results": {"notes": ["The spins were started in the crystal's antiferromagnetic order. The reference, LaFePO, is calculated with no moments allowed, so any shift includes what the moments themselves do. The calculated moment on Fe, if it is real, would split the line into a multiplet. That is left out, since the level is averaged over both spins, so a spectrum's tallest peak may lie elsewhere. The hole changes its atom's valence moment from 1.4 to 0.1 μB. A real line then has satellites, and this is the energy of its best screened part.", "The f states of Yb are treated as ordinary bands, without spin–orbit coupling or a correction for their correlation. If they lie at the Fermi level, both the hole's screening and the energy, which is counted from there, are less sure than usual. This treatment puts Yb's 4f level so high that some semiconductors with Yb come out as metals. For the hole's screening alone, Yb is taken as divalent, with its 4f electrons held in the core.", "The remaining notes are on the crystal's structure and ground state.", "Spin–orbit coupling takes the ground state's density of states at the Fermi level from 0.33 to 0.48 per eV per atom."]}, "run_times": {"this_property": ["VASP, r²SCAN ground state with its core levels, 2 runs: 13 min (8 atoms, 648 k-points) and 1.8 h (34 atoms, 128 k-points, spin-polarised) on 16 vCPUs (AMD EPYC).", "VASP, r²SCAN ΔSCF core-level binding energy from a ground state and a core-hole run, 2 runs: 11 min (34 atoms, 32 k-points, spin-polarised) and 51 min (64 atoms, 3×3×3 k-mesh) on 16 vCPUs.", "Together these used 49 vCPU-hours.", "Its runs, timed or not, include those on its reference."]}}